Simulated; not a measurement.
{"formula": "YRhGe2", "space_group": "Immm", "property": "vacancy", "of": {"defect": "Y vacancy", "site": ["Y", "4i", 0, 0, 0.206], "charge": 0}, "method": {"name": "r²SCAN supercell, relaxed in a fixed cell", "program": "dft", "known_error": "In 25 pure metals the vacancy's energy was 0.3 eV from the measured one on average and up to 1.1 eV off; no alloy or metallic compound was checked, and of magnetic compounds only two oxides, whose O vacancies were 0.3 and 0.9 eV too high."}, "notes": ["It is in a supercell of 48 atoms that repeats every 9.4 Å.", "In the compound the chemical potential of Y is at most its element's, and wherever it is lower, the vacancy costs less by as much.", "An element's sites are numbered in the order in which the structure lists them."], "caution": "The crystal's structure or ground state is in some doubt; see the notes after the results.", "structure": {"cell": {"a": 4.271, "b": 8.854, "c": 15.916}, "sites": [["Y", "4g", 0, 0.2364, 0], ["Y", "4i", 0, 0, 0.206], ["Rh", "8l", 0, 0.2481, 0.3534], ["Ge", "4i", 0, 0, 0.4214], ["Ge", "4j", 0.5, 0, 0.0773], ["Ge", "8l", 0, 0.3464, 0.1983]], "relaxed_in": "r²SCAN", "starting_structure": "a calculated one from the Open Quantum Materials Database"}, "values": {"formation_energy_with_its_atom_put_in_its_element_eV": 4.13, "the_same_with_no_atom_moved_eV": 4.5, "element_as": "hcp Y (space group P6_3/mmc, ferromagnetic in r²SCAN, unlike the real metal; the moments lower that metal by about 40 meV per Y atom)", "change_of_net_moment_muB": 0.0}, "ground_state": {"method": "r²SCAN", "program": "dft", "energy_above_hull_meV_per_atom": 0, "magnetic_order": "none"}, "notes_on_the_results": {"notes": ["Of the sites that DFT relaxed, the cheapest is Y2.", "Relaxing moves the nearest atoms: 9 Ge by 0.03 to 0.17 Å inwards; 6 Rh by 0.04 Å outwards on average.", "A learned potential (PET-OMat) gave DFT its first guesses, and found no other low minimum by pushing the atoms around this vacancy. Also relaxed: Y1, 0.66 eV higher (its largest move is Ge's 0.08 Å). That comparison is only on the relaxation's coarser k-points.", "The remaining notes are on the crystal's structure and ground state.", "Learned potentials relaxed some other structures of this formula and put them higher, and DFT didn't calculate them, so one may still be lower."]}, "run_times": {"this_property": ["The learned potential PET-OMat, relaxations of a supercell with a vacancy (47 atoms, 2 defect positions): 43 s on 16 vCPUs (AMD EPYC).", "r²SCAN relaxation in a fixed cell, 3 runs (3×3×3 k-mesh): from 65 s (48 atoms, 5 steps) to 80 s (47 atoms, 6 steps) on 16 vCPUs (AMD EPYC), summing to 3.6 min.", "r²SCAN single point, 8 runs: from 42 s (47 atoms, 3×3×3 k-mesh) to 3.1 min (47 atoms, 160 k-points) on 16 vCPUs (AMD EPYC), summing to 13 min.", "r²SCAN single point (16 atoms, 81 k-points): 30 s on 4 vCPUs (AMD EPYC).", "Together these used 4.5 vCPU-hours.", "Its runs, timed or not, include those on the perfect crystal, but not any shared ones behind its element's energy."]}}